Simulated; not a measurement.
{"formula": "Cs2TlBiF6", "space_group": "Fm-3m", "property": "Seebeck coefficient against doping and temperature", "of": {"carriers": "holes"}, "method": {"name": "Boltzmann equation at a constant relaxation time, on HSE06's bands with spin–orbit coupling, as our own script fitted them to its levels and r²SCAN's", "program": "The DFT code and BoltzTraP2 26.3.1", "known_error": "In our only tests with gaps over 1 eV in r²SCAN, on three oxides and TiCoSb, whose gaps reach 2.2 eV, it fell short of all 14 measured coefficients, typically by a third."}, "notes": ["BoltzTraP2 interpolated the bands from 36 k-points that symmetry leaves distinct, and misses further points near the edges by about 1 meV.", "Each mass is that of one parabolic band with as many holes and the same conductivity or Seebeck coefficient.", "While one sign of carrier conducts, the coefficient depends on how the relaxation time changes with energy, and not on its length. The second set of values has scattering in proportion to the density of states, which in doped crystals missed measurements by more, nearly always falling short, and sometimes had the wrong sign.", "The highest power factor is sought among the dopings of 10¹⁷ to 10²¹ per cm³ that give the coefficient the carriers' own sign, and leave the Fermi level within 0.5 eV of the gap.", "Doping only moves the Fermi level in the static crystal's bands, which is crude at 10²¹ per cm³. Phonon drag and polarons are left out, and whether the crystal can be so doped or so heated isn't calculated.", "The remaining notes are on the crystal's structure and ground state.", "A real form can lie above another if it is made at high pressure or temperature. DFT can also misrank two forms, as r²SCAN puts rutile above anatase, and hcp Co above bcc.", "Without spin–orbit coupling, the gap in r²SCAN of a compound of Pb, Bi or Po can be far wider than the real one, as it is in PbTe and Bi₂Te₃.", "With spin–orbit coupling a gap in r²SCAN is usually too narrow, so it needn't be nearer the real one than the gap without."], "caution": "Some of these results are doubtful; see the notes after them.", "values": {"net_doping_per_cm3": [1e+18, 1e+19, 1e+20, 1e+21], "seebeck_coefficient_microvolt_per_K": {"300 K": [367, 180, 54, null], "600 K": [459, 265, 103, null], "900 K": [515, 319, 143, null]}, "seebeck_coefficient_with_scattering_by_density_of_states_microvolt_per_K": {"300 K": [316, 137, 29, null], "600 K": [406, 214, 62, null], "900 K": [458, 263, 92, null]}, "conductivity_over_relaxation_time_1e18_per_ohm_m_s": {"300 K": [0.073, 0.72, 6.4, null], "600 K": [0.069, 0.68, 6.2, null], "900 K": [0.065, 0.64, 6.0, null]}, "fermi_level_below_the_valence_band_top_eV": {"300 K": [-0.04, 0.03, 0.19, null], "600 K": [-0.15, -0.02, 0.18, null], "900 K": [-0.27, -0.09, 0.16, null]}, "conductivity_mass_in_electron_masses": {"300 K": [0.39, 0.39, 0.44, null], "600 K": [0.41, 0.41, 0.45, null], "900 K": [0.44, 0.44, 0.47, null]}, "seebeck_mass_in_electron_masses": {"300 K": [0.37, 0.38, 0.39, null], "600 K": [0.38, 0.38, 0.4, null], "900 K": [0.39, 0.4, 0.41, null]}, "highest_power_factor_over_relaxation_time_1e10_W_per_m_K2_s": {"300 K": 2.5, "600 K": 6.8, "900 K": 12}, "doping_at_that_power_factor_per_cm3": {"300 K": 2e+19, "600 K": 6e+19, "900 K": 1e+20}, "seebeck_coefficient_at_that_power_factor_microvolt_per_K": {"300 K": 130, "600 K": 134, "900 K": 134}, "gap_of_these_bands_eV": 2.76}, "structure": {"cell": {"a": 9.79}, "sites": [["Cs", "8c", 0.25, 0.25, 0.25], ["Tl", "4a", 0, 0, 0], ["Bi", "4b", 0.5, 0.5, 0.5], ["F", "24e", 0.2698, 0, 0]], "relaxed_in": "r²SCAN", "starting_structure": "a measured one from the Crystallography Open Database"}, "ground_state": {"method": "r²SCAN", "program": "dft", "energy_above_hull_meV_per_atom": 26, "magnetic_order": "none"}, "notes_on_the_results": {"notes": ["The bands are r²SCAN's, corrected by a fit to HSE06's own levels at 29 k-points. Near the edges the fit misses a point that is left out of it by about 1 meV, on average.", "The bands have a gap of 2.76 eV, against a gap of 2.18 eV in r²SCAN with spin–orbit coupling.", "Within 0.3 eV of their top, the valence bands have maxima at Γ (one valley).", "A null Seebeck coefficient at one doping is where the Fermi level would lie over 0.5 eV beyond the gap, which wasn't calculated.", "The remaining notes are on the crystal's structure and ground state.", "Another structure of this formula, one from Alexandria in space group P2_1/c, lies 14 meV per atom below the crystal."]}, "run_times": {"this_property": ["r²SCAN+SOC single point with band energies, 3 runs (10 atoms, 4×4×4 k-mesh): from 8 s (bands at 16 k-points) to 26 s (bands at 34 k-points) on 16 vCPUs, summing to 42 s.", "r²SCAN+SOC single point with band energies (10 atoms, 4×4×4 k-mesh, bands at 3 k-points): 24 s on 4 vCPUs (Intel Xeon).", "Gaussian-process model of a hybrid's correction to the bands, 2 runs: 1 to 2 s each on 4 vCPUs (AMD EPYC).", "HSE06+SOC single point with band energies (10 atoms, 16 k-points, bands at 26 k-points, light settings): 81 s on 16 vCPUs (Intel Xeon).", "BoltzTraP2, band interpolation and Boltzmann transport (10 atoms, 2 bands, 36 irreducible k-points): 4 s on 4 vCPUs (AMD EPYC).", "BoltzTraP2, band interpolation and search for valleys (10 atoms, 2 bands, 36 irreducible k-points): 3 s on 4 vCPUs (AMD EPYC).", "Together these used 35 vCPU-minutes."]}}